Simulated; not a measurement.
{"formula": "BaO2", "space_group": "I4/mmm", "property": "thermal expansion", "method": {"name": "the quasi-harmonic approximation to first order (Grüneisen's relation), by finite displacements in r²SCAN", "program": "The DFT code for the forces and stresses, with our own scripts for the phonons and their sums", "known_error": "In our test of r²SCAN on 31 insulators without moments, mostly simple and all bonded in three dimensions, the mean coefficient near 300 K was typically 9% from the measured one, and nine in ten were within 20%, while the seven whose axes were compared, all uniaxial, were typically 1 × 10⁻⁶/K off along an axis and 4 at worst, which a crystal that expands more may exceed."}, "notes": ["The phonons are frozen waves at 3 special wavevectors, in supercells of up to 12 atoms, with the crystal pulled and pushed by up to 0.8%.", "The modes and the stiffness are kept as at 0 K, so above 300 K a real crystal's coefficient usually rises further than these do.", "In our test, a finer set of wavevectors typically moved the Grüneisen parameter of a group of modes by under 0.1, but by up to 0.4, and its mean frequency by up to 6%.", "The listed modes are at the volume of 0 K, and their Grüneisen parameters are for pressure from all sides. A single mode's is less sure than a group's, above all at a low frequency.", "Left out are defects, melting and other changes of phase, and any anharmonicity beyond the modes' shift with strain.", "A mean coefficient is over the directions, and at one temperature unless a range is named. The bulk moduli are Reuss's bound. Those at 0 and 300 K are the static lattice's at those temperatures' volumes, so they have only the softening that comes from swelling. The modes are grouped by frequency, and their Grüneisen parameters are weighted by heat capacity. Those, the thermal pressures and any compliances are at the volume of 0 K with zero-point motion, and the mean coefficient is the thermal pressure over three times the modulus there.", "Wavevectors q are in the reciprocal axes of the conventional cell.", "The remaining notes are on the crystal's structure and ground state.", "The gap in r²SCAN is typically 20 to 30% too narrow, by our tests."], "caution": "Some of these results are doubtful; see the notes after them.", "values": {"mean_linear_expansion_at_300_K_1e-6_per_K": 24, "expansion_by_axis_at_300_K_1e-6_per_K": {"a": 32, "b": 32, "c": 7.5}, "thermal_pressure_by_axis_at_300_K_MPa_per_K": {"a": 6.6, "b": 6.6, "c": 3.3}, "compliances_at_0_K_per_TPa": {"S11 + S12": 5.57, "S13": -1.46, "S33": 8.14}, "mean_linear_expansion_by_temperature_1e-6_per_K": {"100 K": 16.1, "200 K": 22, "300 K": 24, "400 K": 24, "500 K": 25, "700 K": null, "1000 K": null, "1300 K": null}, "mean_linear_expansion_from_300_to_1000_K_1e-6_per_K": null, "fully_quasi_harmonic_expansion_at_300_K_1e-6_per_K": null, "mean_gruneisen_parameter_at_300_K": 2.47, "mean_frequency_by_third_of_the_modes_cm-1": {"lowest": 96, "middle": 178, "highest": 469}, "gruneisen_parameter_by_third_of_the_modes": {"lowest": 1.9, "middle": 3.5, "highest": 1.8}, "part_of_mean_expansion_by_third_of_the_modes_1e-6_per_K": {"lowest": 7.0, "middle": 12.3, "highest": 4.5}, "thermal_pressure_at_300_K_MPa_per_K": 5.3, "zero_point_swelling_percent_of_volume": 0.96, "volume_at_300_K_Å3_per_atom": 17.01, "density_at_300_K_g_per_cm3": 5.51, "static_bulk_modulus_GPa": 77, "bulk_modulus_at_0_K_GPa": 74, "bulk_modulus_at_300_K_GPa": 70, "heat_capacity_at_constant_pressure_at_300_K_J_per_K_mol_atoms": 22.7, "specific_heat_at_300_K_J_per_g_K": 0.403, "calculated_wavevectors": [{"at": "q = (1/4, 0, 1/4)", "percent_of_zone": 25.0, "modes_as_cm-1_and_gruneisen_parameter": [[57, 2.8], [60, 2.5], [109, 1.2], [161, 4.7], [173, 4.0], [183, 2.81], [184, 3.23], [333, 1.21], [905, 0.4]]}, {"at": "q = (1/4, 0, 3/4)", "percent_of_zone": 25.0, "modes_as_cm-1_and_gruneisen_parameter": [[70, 2.1], [98, 2.6], [128, 1.6], [155, 4.9], [165, 4.2], [197, 2.54], [218, 2.1], [286, 1.42], [907, 0.4]]}, {"at": "q = (1/2, 1/4, 1/4)", "percent_of_zone": 50.0, "modes_as_cm-1_and_gruneisen_parameter": [[81, 2.4], [96, 1.7], [136, 1.0], [170, 3.71], [185, 2.83], [204, 2.97], [211, 2.51], [268, 1.5], [905, 0.4]]}]}, "measured": ["Measured: bulk modulus 105 GPa.", "Measured: density 5.43 g/cm³ (tetragonal).", "Measured: heat capacity 67.3 J/(mol K), or 22.4 J/(K·mol of atoms) (298.15 K).", "Measured: heat capacity 66.9 J/(mol K) (298 K).", "Measured: volume 16.33 Å³/atom (diffraction).", "Measured: volume 16.52 Å³/atom (diffraction)."], "structure": {"cell": {"a": 3.81, "c": 6.858}, "sites": [["Ba", "2a", 0, 0, 0], ["O", "4e", 0, 0, 0.3921]], "relaxed_in": "r²SCAN", "starting_structure": "a measured one from the Crystallography Open Database"}, "ground_state": {"method": "r²SCAN", "program": "dft", "energy_above_hull_meV_per_atom": 0, "magnetic_order": "none"}, "notes_on_the_results": {"notes": ["The wavevectors were chosen by the learned potentials PET-OMAD and PET-MAD, which give 27.3 and 21.8 × 10⁻⁶/K for the mean coefficient, on structures that the potentials relaxed and DFT didn't. In our tests such a set typically missed a denser one's mean coefficient by 1%, and one time in ten by 4%, and an axis by three times as much.", "By 700 K its length along an axis has changed by over 1.7%, beyond which this first-order theory isn't trusted. At face value, and if the crystal stays solid, its mean coefficients in 10⁻⁶/K are 25.1 at 700 K, 25.3 at 1000 K, 25.4 at 1300 K and an average of 24.9 from 300 to 1000 K, none of which is counted as a result.", "The full quasi-harmonic approximation, which lets the crystal soften as it swells, gives 30.7 × 10⁻⁶/K, which differs by over 15%, and so isn't counted as a result. In our test on alkali halides it was 30 to 60% above measurement in PBEsol, and 10 to 25% in r²SCAN, while the first-order value was within 10% in both. Here the full approximation takes each frequency as a straight line in the strain. In our test on seven cubic crystals, a fifth to a third of its rise over the first-order value came from that simplification.", "No mode at these wavevectors has a negative Grüneisen parameter.", "In DFT the crystal has no imaginary mode at the wavevectors that were calculated for these numbers, near the volume that zero-point motion gives it. It is stable throughout the zone in the learned potentials PET-OMAD, PET-MAD and PET-OMat, on structures that the potentials relaxed and DFT didn't.", "A separate calculation of its harmonic spectrum, by frozen waves, found no imaginary mode at its own wavevectors.", "The remaining notes are on the crystal's structure and ground state.", "Learned potentials relaxed some other structures of this formula and put them higher, and DFT didn't calculate them, so one may still be lower."]}, "run_times": {"this_property": ["The learned potential PET-OMAD, relaxation, and quasi-harmonic phonons in supercells (3-atom unit cell): 41 s on 4 vCPUs (AMD EPYC).", "The learned potential PET-MAD, relaxation, and quasi-harmonic phonons in supercells (3-atom unit cell): 59 s on 4 vCPUs (AMD EPYC).", "The learned potential PET-OMat, relaxation, and quasi-harmonic phonons in supercells (3-atom unit cell): 42 s on 4 vCPUs (AMD EPYC).", "r²SCAN single point, 56 runs: from 5 s (3 atoms, 432 k-points) to 31 s (12 atoms, 84 k-points) on 4 vCPUs, summing to 15 min.", "Together these used 69 vCPU-minutes."]}}